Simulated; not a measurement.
{"formula": "TlLaI", "space_group": "P-3m1", "property": "effective masses", "method": {"name": "r²SCAN+rVV10 without spin–orbit coupling or phonons, as the bare bands' conductivity masses, averaged over each edge's carriers at 300 K", "program": "The DFT code and BoltzTraP2 26.3.1", "known_error": "In our tests against HSE06 with spin–orbit coupling, r²SCAN's mean masses were 8% off for the electrons of 12 semiconductors and 13% off for the holes of nine, which were mostly too light."}, "notes": ["A carrier's mass is the harmonic mean over directions.", "The distance to the next band is the least at one k-point, among the states within 0.1 eV of the edge.", "Spin–orbit coupling on its heavy atoms can change the masses markedly.", "The remaining notes are on the crystal's structure and ground state.", "With spin–orbit coupling a gap in r²SCAN+rVV10 is usually too narrow, so it needn't be nearer the real one than the gap without."], "caution": "The crystal's structure or ground state is in some doubt; see the notes after the results.", "values": {"electron_mass_mₑ": 0.86, "electron_masses_by_direction_mₑ": {"in the ab plane": 0.66, "along c": 2.3}, "electron_density_of_states_mass_mₑ": 2.3, "effective_density_of_conduction_states_at_300_K_per_cm3": 8.9e+19, "conduction_bottom_at": "M", "distance_to_the_next_conduction_band_eV": 0.69, "hole_mass_mₑ": 0.61, "hole_masses_by_direction_mₑ": {"in the ab plane": 0.5, "along c": 1.1}, "hole_density_of_states_mass_mₑ": 0.57, "effective_density_of_valence_states_at_300_K_per_cm3": 1.1e+19, "valence_top_at": "A", "distance_to_the_next_valence_band_eV": 0.32}, "structure": {"cell": {"a": 4.709, "c": 11.516}, "sites": [["Tl", "2d", "1/3", "2/3", 0.0482], ["La", "2c", 0, 0, 0.1919], ["I", "2d", "1/3", "2/3", 0.6414]], "relaxed_in": "r²SCAN+rVV10", "starting_structure": "a calculated one from the Alexandria database"}, "ground_state": {"method": "r²SCAN+rVV10", "program": "dft", "energy_above_hull_meV_per_atom": 0, "magnetic_order": "none"}, "notes_on_the_results": {"notes": ["The remaining notes are on the crystal's structure and ground state.", "In r²SCAN+rVV10, a gap as narrow as this crystal's is often half the real one, or less."]}, "run_times": {"this_property": ["r²SCAN+rVV10 single point with band energies, 2 runs (6 atoms, 144 k-points): 9 s (bands at 12 k-points) and 10 s (bands at 31 k-points) on 4 vCPUs (Intel Xeon).", "r²SCAN+rVV10 single point with band energies, 4 runs (6 atoms, 144 k-points): from 13 s (bands at 209 k-points) to 26 s (bands at 320 k-points) on 16 vCPUs (Intel Xeon), summing to 73 s.", "BoltzTraP2, band interpolation and Boltzmann transport (6 atoms, 4 bands, 469 irreducible k-points): 17 s on 4 vCPUs (Intel Xeon).", "Together these used 22 vCPU-minutes."]}}